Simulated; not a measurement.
{"formula": "FeCuP", "space_group": "P4/nmm", "property": "Bader charges", "method": {"name": "r²SCAN, with Bader's analysis of the density", "program": "our DFT code", "known_error": "In our tests on over 100 crystals, our DFT code's and VASP's mean charges of an element differed by 0.01 e in the median, and by about 0.3 e at most, in perchlorates, where our DFT code's match a calculation with all the electrons."}, "notes": ["A Bader charge is not an oxidation state: in a salt it's usually smaller, and in an alloy it also counts how the atoms share the space.", "Our own script averages the atoms' charges, and gives any maximum of the density on a bond between two like atoms of a non-metal or metalloid to those atoms.", "Electrons between the atoms, as in an electride, count as an atom's unless the density has a maximum there.", "The remaining notes are on the crystal's structure and ground state.", "r²SCAN puts the magnetic metals Cr, Fe and Co too low in energy beside many of their compounds, so one that has been made can seem unstable, most of all where that element is among its competing phases.", "In square sheets of Fe in tetrahedra, r²SCAN gives moments that are too large, and often a gap. Real crystals with such sheets are mostly metals, with smaller moments or, as in FeSe and LiFeAs, no magnetic order.", "r²SCAN can give a metal moments that are too large, or that the real one lacks, and can choose the wrong order."], "caution": "The crystal's structure or ground state is in some doubt; see the notes after the results.", "values": {"mean_charges_e": {"Fe": 0.32, "Cu": 0.36, "P": -0.68}, "mean_basin_volumes_Å3": {"Fe": 9.6, "Cu": 11.4, "P": 15.1}}, "structure": {"origin_choice": 2, "cell": {"a": 3.607, "c": 5.548}, "sites": [["Fe", "2a", 0.75, 0.25, 0], ["Cu", "2c", 0.25, 0.25, 0.3516], ["P", "2c", 0.25, 0.25, 0.7591]], "relaxed_in": "r²SCAN", "starting_structure": "a guess, made by putting other elements into a known structure and scaling its cell"}, "ground_state": {"method": "r²SCAN", "program": "our DFT code", "energy_above_hull_meV_per_atom": 114, "magnetic_order": "antiferromagnetic"}, "notes_on_the_results": {"notes": ["The remaining notes are on the crystal's structure and ground state.", "In its magnetic order, a distortion strains the crystal by up to 1.3%, which is averaged out in the structure that is given."]}, "run_times": {"this_property": ["Our DFT code, r²SCAN single point with Bader charges (12 atoms, 588 k-points, spin-polarised): 46 s on 16 vCPUs (Intel Xeon)."]}}